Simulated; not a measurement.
{"property": "binding of a point defect to a dislocation", "host": "AlSb", "host_structure": "zinc-blende", "dislocation": "90° Shockley partial", "burgers_vector": "1/6⟨112⟩, 2.52 Å long", "line": "⟨110⟩", "glide_plane": "{111}", "core": "Sb core", "form": "glide set, with the double-period reconstruction", "defect": "Cr in place of Al", "series": ["Substitutes for Al, and its vacancy, at the 90° Shockley partial (Sb core; double period) in AlSb, by defect", "Cr in place of Al at the dislocations of AlSb, by dislocation"], "definition": "The defect's energy in the perfect crystal less that at its best place found at the core, each over the same cell without it, so that a positive value means attraction. The defect is defined by the atoms added and removed, and may take any shape. The main value has the Fermi level 40% of the way up each method's own gap, which is about as near to the middle as the clean cores stay neutral in both r²SCAN and HSE06, and on each side the charge that HSE06 makes stable there, among those found. The cores' own bands keep their filling.", "cell": "A periodic cell of 576 atoms, 17.5 Å long along the line, has two straight dislocations of opposite sign, joined by a ribbon of intrinsic stacking fault. Each lies 21 Å from the nearest other, and the cell was strained to cancel its mean stress, except along the line. The two cores are chemically unlike, and can carry opposite charges, which shifts each one's electrostatic potential. One dislocation takes the defect.", "method": "Plane-wave PAW DFT in our DFT code, at 0 K, with no vibrations or spin–orbit coupling. Every run has a cutoff of 330 eV (the middle of its fade, and below the program's default for many elements), with our DFT code's larger frozen core for Sb, and Gaussian smearing of 0.01 eV. r²SCAN relaxed the structures, at its own lattice. The values in HSE06 and a dielectric-dependent r²SCAN hybrid (9.7% exact exchange, which is 1/ε∞ in r²SCAN) are single points on those. Each supercell's energy follows our DFT code's search for lower electronic states, magnetic ones included. The reference is a perfect supercell of 576 atoms with the same length along the line. Forces are under 0.02 eV/Å, at the k-point (¼, ¼, ¼). Charged cells have Kumagai and Oba's correction, with r²SCAN's static permittivity (a mean of 11.6), and the two cells are aligned by the potential at the atoms farthest from the cores. A charge counts only where our own test finds its carriers bound to the defect, and not spread through the cell or along a core. A carrier that only a hybrid's own relaxation would trap is missed.", "search": "At the core the learned potential PET-OMat made 65 relaxations, from unlike sites and from random leaps. At each charge of the main search another learned potential relaxed 45 starts. DFT relaxed 22 structures: the lowest of those and some sites picked for their strain or bonding, and at other charges its own lowest and some with a bond opened. The perfect crystal was searched likewise, with 8 in DFT.", "known_errors": "This kind of calculation missed its small check against measurements. In Si, r²SCAN binds neutral O 44% and neutral B 90% more strongly than measured, and neutral Au 53% more weakly, though measurements average over sites. A weaker check of sites, mostly against images of nitride alloys, passed with 9 of 10: in eight cases in GaN, AlN and diamond (four from one experiment) r²SCAN puts the solute on the observed side of the core, as its size alone would, and in GaN it picks the dislocation that gathers more Al, but not the one that gathers more Mg. Binding energies in other hosts, and the charge levels, are unchecked. In 15 repeats, a cell with 1.8 times the atoms changed r²SCAN's binding by 0.025 eV (3%) on average, and by up to 0.08 eV (20%) for a charged dopant in GaAs. In 5, a longer line changed it by 0.016 eV (1%) on average. In 29 random cases, two searches from different seeds, one twice as wide and neither with exchanges of atoms, gave main values within 0.05 eV in 25. For a vacancy and an interstitial in SiC they differed by 0.6 and 0.7 eV (19 and 66%). In 6 cases the energy at some charge differed by over 0.1 eV, so the other charges and the levels are less sure. On 67 bindings in 14 semiconductors, r²SCAN in VASP differed by 0.024 eV (2%) on average, and at most by 0.18 eV (43%), for Cu in InP. That leaves out five in which VASP ended in another spin state, and those in which it gave no value. In 58 tests of r²SCAN, PBEsol and RPBE on small cells, these settings gave forces within 0.5% of those at 600 eV with the default cores.", "doubts": ["A charged defect's binding here includes the electrostatic potential of a charged line, which depends on the distance to the other core, and in a real crystal on its screening."], "charge": {"at_the_core": -1, "in_the_perfect_crystal": -1}, "binding_energy_eV": {"r²SCAN": 1.16, "HSE06": 1.18, "dielectric-dependent r²SCAN hybrid": 1.18}, "agreement": "All find attraction. They span 0.02 eV, or 2% of their mean size.", "by_charge": {"+1": {"r²SCAN at the core": "leaves holes in a band", "r²SCAN in the perfect crystal": "4 Sb at 2.67 Å, 2.0 μB"}, "0": {"r²SCAN at the core": "4 Sb at 2.63–2.66 Å, 3.0 μB, and metastable, as freeing carriers to a band gains 0.54 eV", "r²SCAN in the perfect crystal": "4 Sb at 2.67–2.69 Å, 3.0 μB"}, "−1": {"r²SCAN at the core": "4 Sb at 2.67–2.75 Å, 4.0 μB", "r²SCAN in the perfect crystal": "4 Sb at 2.69–2.70 Å, 4.0 μB", "binding_eV": {"r²SCAN": 1.16, "HSE06": 1.18}}, "−2": {"r²SCAN at the core": "4 Sb at 2.59–2.82 Å, 3.0 μB, but not stable while the clean core is neutral, so the core itself may hold these carriers", "r²SCAN in the perfect crystal": "4 Sb at 2.69 Å, 5.0 μB"}, "−3": {"r²SCAN at the core": "5 Sb at 2.67–3.23 Å, 4.0 μB, but not stable while the clean core is neutral, so the core itself may hold these carriers", "r²SCAN in the perfect crystal": "not calculated"}}, "charge_levels": {"about": "Transitions between the charges that count, in eV above the perfect crystal's valence edge, so with no shallow, hydrogen-like ones. HSE06 has only the charges that r²SCAN makes stable, or nearly so, in or near its gap, at the core or in the crystal. The core's are given only within the window in which the clean core stays neutral, as judged by the clean array's bands and by opening a bond to trap two carriers. Here it's narrowed by a deeper trap, which separate runs found by relaxing a guest's charged form without the guest.", "r²SCAN": {"crystal's_gap": 1.52, "in_the_perfect_crystal": {"+1/0": 0.11, "0/−1": 0.54, "−1/−2": 1.17}, "window": [0.31, 0.63], "at_the_core": "none found", "binding_eV_with_the_Fermi_level_at_the_window's_ends": [0.92, 1.16]}, "HSE06": {"crystal's_gap": 1.79, "in_the_perfect_crystal": {"+1/0": 0.06, "0/−1": 0.48, "−1/−2": 1.36}, "window": [0.31, 0.85], "at_the_core": "none found", "binding_eV_with_the_Fermi_level_at_the_window's_ends": [1.01, 1.18]}}, "by_place": {"about": "r²SCAN's binding at each unlike place that it relaxed, with the charge 0 there and in the perfect crystal. It leaves out 4 where the defect didn't hold that charge or the other dislocation changed, which may be lower.", "columns": ["x from the core's middle (Å)", "y", "the clean site's volume (% over the crystal's)", "nearest atoms", "binding (eV)"], "rows": [[-2.2, -7.0, -3.5, "4 Sb at 2.63–2.66 Å", 0.07], [-12.4, -10.3, 0.0, "4 Sb at 2.67–2.69 Å", 0.04, "between the dislocations"]]}, "structures_in_r²SCAN": {"about": "Of the main states. Atoms are given in Å from the guest, with z along the line, and at the core y normal to {111}. The crystal's nearest neighbours are 2.68 Å apart. A Löwdin charge depends on its basis, and suits only a comparison of the two places.", "clean_core": {"period_ang": 8.74, "in_8.74_ang_of_line": {"rings_of_3_4_5_or_7_atoms": {"5": 4, "7": 8}, "atoms_without_their_four_usual_neighbours": {"Sb bonded to 3 Al and 1 Sb": 4}}, "shortest_and_longest_bonds_ang": {"Al–Sb": [2.61, 2.79], "Sb–Sb": [2.9, 2.9]}, "least_and_greatest_bond_angle_deg": [95, 133]}, "at_the_core": {"ang_from_the_core's_middle": 0.7, "side": "level with its middle", "clean_site's_Voronoi_volume_percent_over_the_crystal's": 1.9, "clean_site's_neighbours": {"Sb": 4}, "electron's_potential_energy_at_the_clean_site_over_the_far_atoms'_eV": -0.53, "nearest_atoms": "4 Sb at 2.67–2.75 Å", "ang_off_its_site": 0.07, "host_atoms_that_moved_over_0.3_bonds": 0, "Lowdin_charge_e": 0.74, "moment_added_to_the_cell_muB": 4.0, "guest's_Hirshfeld_moment_muB": 3.86, "charge_correction_eV": 0.06, "atoms": ["Cr 0.00 0.00 0.00", "Sb 1.31 -1.06 -2.06", "Sb -2.38 -1.16 -0.56", "Sb 0.93 2.53 -0.42", "Sb 0.11 -1.11 2.51", "Al -0.40 3.38 1.73", "Al -3.64 -0.11 1.52", "Sb 3.98 -1.12 -0.80", "Al 0.67 -3.71 1.92", "Sb -3.05 2.54 1.66", "Al -0.40 3.42 -2.59", "Al -3.37 -0.10 -2.76", "Al 0.89 -3.71 -2.51", "Sb -2.51 -1.20 3.66", "Al 1.65 -0.02 4.34", "Al -2.84 -3.76 -0.51", "Al 1.70 0.01 -4.49", "Sb -3.02 2.57 -2.72"]}, "in_the_perfect_crystal": {"nearest_atoms": "4 Sb at 2.69–2.70 Å", "ang_off_its_site": 0.0, "host_atoms_that_moved_over_0.3_bonds": 0, "Lowdin_charge_e": 0.78, "moment_added_to_the_cell_muB": 4.0, "guest's_Hirshfeld_moment_muB": 3.82, "charge_correction_eV": 0.06, "atoms": ["Cr 0.00 0.00 0.00", "Sb -2.55 -0.86 -0.09", "Sb 1.25 -0.98 -2.17", "Sb -0.04 2.69 0.08", "Sb 1.35 -0.86 2.17", "Al -3.76 0.00 2.12", "Al 3.74 -0.04 -2.17", "Al 2.47 3.55 0.03", "Al -2.52 -3.52 -0.03", "Al -1.26 3.56 -2.13", "Al 0.05 0.00 4.33", "Al 0.02 -0.04 -4.33", "Al 1.29 -3.52 2.17", "Al -1.27 3.63 2.21", "Al -3.84 -0.01 -2.22", "Al 3.83 -0.01 2.23", "Al 1.29 -3.61 -2.23"]}}, "run_times": ["r²SCAN relaxation of the host alone in the dipole's cell, with a search for lower electronic states, in our DFT code (576 atoms): 659 s on 32 vCPUs (AMD EPYC).", "a search of a defect's sites and shapes, with the learned potential PET-OMat, 2 runs (576 atoms): 130 to 287 s each on 16 vCPUs (AMD EPYC, AMD EPYC 9755).", "r²SCAN relaxation of the defect in the dipole's cell, with a search for lower electronic states, in our DFT code, 22 runs (576 atoms): 70 to 141 s each on one H100.", "relaxations with a learned potential, and not DFT, 9 runs (576 atoms): 4 to 12 s each on one shared H100.", "r²SCAN relaxation of the host after the guest has left, in the dipole's cell, with a search for lower electronic states, in our DFT code, 3 runs (576 atoms): 41 to 67 s each on one H100.", "HSE06 single point of the defect in the dipole's cell, with a search for lower electronic states, in our DFT code, 3 runs (576 atoms): 165 to 233 s each on one H100.", "HSE06 single point of the host alone in the dipole's cell, with a search for lower electronic states, in our DFT code (576 atoms): 63 s on one H100.", "r²SCAN relaxation of carriers that the clean core traps, in the dipole's cell, with a search for lower electronic states, in our DFT code, 2 runs (576 atoms): 58 to 95 s each on one H100.", "HSE06 single point of carriers that the clean core traps, in the dipole's cell, with a search for lower electronic states, in our DFT code (576 atoms): 68 s on one H100.", "dielectric-dependent r²SCAN hybrid single point of the defect in the dipole's cell, with a search for lower electronic states, in our DFT code (576 atoms): 255 s on one H100.", "dielectric-dependent r²SCAN hybrid single point of the host alone in the dipole's cell, with a search for lower electronic states, in our DFT code (576 atoms): 90 s on one H100.", "r²SCAN relaxation of the host alone in the perfect supercell, with a search for lower electronic states, in our DFT code (576 atoms): 31 s on one H100.", "r²SCAN relaxation of the defect in the perfect supercell, with a search for lower electronic states, in our DFT code, 8 runs (576 atoms): 58 to 137 s each on one H100.", "HSE06 single point of the defect in the perfect supercell, with a search for lower electronic states, in our DFT code, 4 runs (576 atoms): 85 to 276 s each on one H100.", "HSE06 single point of the host alone in the perfect supercell, with a search for lower electronic states, in our DFT code (576 atoms): 67 s on one H100.", "dielectric-dependent r²SCAN hybrid single point of the defect in the perfect supercell, with a search for lower electronic states, in our DFT code (576 atoms): 287 s on one H100.", "dielectric-dependent r²SCAN hybrid single point of the host alone in the perfect supercell, with a search for lower electronic states, in our DFT code (576 atoms): 93 s on one H100."]}